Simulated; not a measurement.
{"formula": "La6P3SeS2", "space_group": "C2/m", "property": "surface energy and work function", "of": {"face": "(1 0 0)", "termination": "La2PS, with La2PSe at 3.01 Å beneath it as cut"}, "method": {"name": "r²SCAN+rVV10 on a slab", "program": "dft", "known_error": "In our r²SCAN tests, work functions were 0.2 eV too low on average and up to 0.7 (37 faces of 16 crystals), and five elements' mean surface energies within 21% of measurement; compounds' are untested."}, "notes": ["The surface stress is rough: in our test on one face of a metal, it went from 0.8 to 1.9 N/m with the mesh and the thickness.", "The cut breaks 5.6 La–P (2.94 Å) and 5.6 La–S (3.01 Å) bonds per nm², for the two new faces together.", "The slab is bare and stoichiometric. A learned potential (PET-OMat) chose its cut and starting positions, from which r²SCAN+rVV10 relaxed it. A reconstruction may have been missed, and no other thickness was tried."], "values": {"surface_energy_J_per_m2": 0.86, "work_function_eV": 2.5, "tensile_surface_stress_averaged_over_directions_N_per_m": 1.2, "outer_atoms_move_out_from_slab_middle_A": {"La": -0.12, "P": 0.04, "S": 0.03}}, "structure": {"cell": {"a": 18.493, "b": 4.233, "c": 8.491, "beta": 103.37}, "sites": [["La", "4i", 0.1655, 0, 0.0864], ["La", "4i", 0.1705, 0, 0.5814], ["La", "4i", 0.499, 0, 0.7598], ["P", "2a", 0, 0, 0], ["P", "4i", 0.3339, 0, 0.6673], ["Se", "2c", 0, 0, 0.5], ["S", "4i", 0.3328, 0, 0.1663]], "relaxed_in": "r²SCAN+rVV10", "starting_structure": "a calculated one from the Alexandria database", "slab": {"atoms": 24, "thickness_A": 18.0, "surface_cell": {"a": 4.23, "b": 8.49, "gamma": 90.0}}}, "ground_state": {"method": "r²SCAN+rVV10", "program": "dft", "energy_above_hull_meV_per_atom": 3, "magnetic_order": "none"}, "notes_on_the_results": {"notes": ["Another cut of this face gives 0.81 J/m², as the mean of its two sides."]}, "run_times": {"this_property": ["The learned potential PET-OMat, first guess at the structure, which DFT may not use (12 atoms): 9 s on 4 vCPUs (Intel Xeon).", "The learned potential PET-OMat, screening and relaxations of candidate slabs, 3 runs (at most 112 atoms): from 25 s (1 face) to 4.3 min (17 faces) on 16 vCPUs, summing to 5.4 min.", "r²SCAN+rVV10 relaxation in a fixed cell, 5 runs (cell with vacuum): from 25 s (24 atoms, 45 k-points, 5 steps) to 1.9 min (48 atoms, 16 k-points, 4 steps) on 16 vCPUs, summing to 6.0 min.", "r²SCAN+rVV10 single point, 9 runs: from 34 s (24 atoms, 91 k-points, cell with vacuum) to 3.1 min (48 atoms, 30 k-points, cell with vacuum) on 16 vCPUs, summing to 16 min.", "Together these used 7.4 vCPU-hours.", "These runs were for 5 cuts of its faces together."]}}